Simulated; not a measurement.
{"formula": "ZrPdCu", "space_group": "I4mm", "property": "orbital make-up of the electronic states", "method": {"name": "r²SCAN, with Löwdin's projections of the states", "program": "our DFT code", "known_error": "In our tests on 61 crystals, our DFT code and VASP agreed within 0.05 eV on a centre and 1 point on a share nine times in ten, but another choice of orbitals often changes a share by 10 to 60% of itself, and typically moves a centre by 0.1 eV, or by 0.3 for an early metal's d and 0.7 for a metal's p."}, "notes": ["Our DFT code projects the states on free atoms' orbitals, made orthogonal by Löwdin's method, and our own script averages over energy, so counts and shares are approximate.", "A shell's centre is the mean energy of the middle 80% of its filled states, over all its element's atoms, and its marks are the means around their 10% and 90% points. Its count includes its share of the bonds, so a formally empty shell has one too.", "Energies are from the Fermi level, and states are counted down to −12 eV, or −17 for Zr 4d. A shell may have gaps between its marks, so its centre is a mean and needn't be a level. Weight in a distant band can pull a mark far out, and the centre too.", "Densities of states are of both spins, and are converged to about 5%, except beside narrow peaks and in dips. Those at the Fermi level are averaged over about 0.1 eV, so beside a steep edge they take in its tail.", "The rest of the states lies in shells that aren't named, such as most elements' outer s, or in no orbital, as between the atoms. Most metals' empty p shells aren't projected on, so their neighbours' counts and shares take in part of that weight."], "structure": {"cell": {"a": 3.416, "c": 8.382}, "sites": [["Zr", "2a", 0, 0, 0], ["Pd", "2a", 0, 0, 0.3325], ["Cu", "2a", 0, 0, 0.6681]], "relaxed_in": "r²SCAN", "starting_structure": "a calculated one from the Open Quantum Materials Database"}, "values": {"filled_shells": {"Zr 4d": {"electrons_per_atom": 3.1, "centre_eV": -2.67, "lower_mark_eV": -5.0, "upper_mark_eV": -0.5}, "Pd 4d": {"electrons_per_atom": 9.2, "centre_eV": -3.69, "lower_mark_eV": -4.9, "upper_mark_eV": -2.2}, "Cu 3d": {"electrons_per_atom": 9.7, "centre_eV": -3.3, "lower_mark_eV": -4.4, "upper_mark_eV": -2.4}}, "states_at_the_fermi_level_per_eV_per_atom": 0.45, "mean_states_per_eV_per_atom_in_ranges_from_the_fermi_level": {"−1.5 to 0 eV": 0.5, "−0.3 to 0 eV": 0.39, "0 to 0.3 eV": 0.48, "0 to 1.5 eV": 0.54}, "shares_at_the_fermi_level_percent": {"Zr 4d": 57, "Pd 4d": 10, "Cu 3d": 4, "the rest": 29}, "states_at_the_fermi_level_per_eV_per_atom_of_its_element": {"Zr 4d": 0.76, "Pd 4d": 0.14, "Cu 3d": 0.054}}, "ground_state": {"method": "r²SCAN", "program": "our DFT code", "energy_above_hull_meV_per_atom": 5, "magnetic_order": "none"}, "notes_on_the_results": {"notes": ["Within 1.5 eV of the Fermi level the density of states, per eV and atom and averaged over about 0.1 eV, is highest (0.77) at the upper end of that range. Within 1.5 eV of the Fermi level it is lowest (0.21) at +0.65 eV."]}, "run_times": {"this_property": ["Our DFT code, r²SCAN single point with density of states (3 atoms, 11×11×11 k-mesh, 21×21×21 k-mesh for the density of states): 41 s on 4 vCPUs (AMD EPYC)."]}}